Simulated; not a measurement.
{"formula": "Ba3Fe2TiO9", "space_group": "P6_3mc", "property": "orbital make-up of the electronic states", "method": {"name": "r²SCAN+U (U = 2.5 eV on Fe and 1.4 eV on Ti), with Löwdin's projections of the states", "program": "our DFT code", "known_error": "In our tests on eleven compounds of Cr to Ni, VASP's U, which acts on other orbitals than our DFT code's, gave the d states 1 to 9 points more of the valence edge, in one made the lowest empty state another band's, and moved the d states' centre up by up to 0.4 eV and the anion's p down by up to 0.6 in the five where those were compared, while another choice of orbitals often changes a share by 10 to 60% of itself."}, "notes": ["Our DFT code projects the states on free atoms' orbitals, made orthogonal by Löwdin's method, and our own script averages over energy, so counts and shares are approximate.", "A shell's centre is the mean energy of the middle 80% of its filled states, over all its element's atoms, and its marks are the means around their 10% and 90% points. Its count includes its share of the bonds, so a formally empty shell has one too.", "What a shell has below the lowest energy that is counted, as in the 2s bands of N, O and F, is left out, so its count can be short.", "Energies are from the valence-band top, and states are counted down to −12 eV, or −17 for Ba 5p. A shell may have gaps between its marks, so its centre is a mean and needn't be a level. Weight in a distant band can pull a mark far out, and the centre too.", "The U lowers the filled states of the shell that it acts on and raises the empty ones, so these figures depend on its size.", "The shares of the highest filled and the lowest empty state are means over any states that are degenerate with them. Those within 0.3 eV can differ, since a flatter band nearby can outweigh that state.", "The rest of the states lies in shells that aren't named, such as most elements' outer s, or in no orbital, as between the atoms. Most metals' empty p shells aren't projected on, so their neighbours' counts and shares take in part of that weight.", "The empty d shell of Ba is projected on for the shares, and not for the counts.", "The d shell of Ba is wide enough to take in part of the neighbours' states, so its weight in the filled states can be too high.", "These states are calculated without spin–orbit coupling, which would split Ba 5p.", "The remaining notes are on the crystal's structure and ground state.", "In our tests on oxides, the gap in r²SCAN with a U missed measured ones by 0.5 eV on average, and was about as often too wide as too narrow.", "r²SCAN+U can choose the wrong magnetic order, or give one to a crystal that really has none."], "values": {"filled_shells": {"Ba 5p": {"electrons_per_atom": 5.9, "centre_eV": -10.32, "lower_mark_eV": -10.7, "upper_mark_eV": -8.8}, "Fe 3d": {"electrons_per_atom": 5.6, "centre_eV": -5.63, "lower_mark_eV": -6.8, "upper_mark_eV": -2.1}, "Ti 3d": {"electrons_per_atom": 2.0, "centre_eV": -2.96, "lower_mark_eV": -4.7, "upper_mark_eV": -1.5}, "O 2p": {"electrons_per_atom": 5.1, "centre_eV": -2.09, "lower_mark_eV": -4.6, "upper_mark_eV": -0.5}}, "shares_within_0.3_eV_of_the_valence_band_top_percent": {"O 2p": 93, "Fe 3d": 3, "Ba 5d": 1, "the rest": 2}, "shares_within_0.3_eV_of_the_conduction_band_bottom_percent": {"O 2p": 61, "Fe 3d": 28, "Ba 5d": 3, "Ti 3d": 1, "the rest": 7}, "shares_of_the_highest_filled_state_percent": {"O 2p": 99, "the rest": 1}, "shares_of_the_lowest_empty_state_percent": {"O 2p": 59, "Fe 3d": 29, "Ba 5d": 3, "Ti 3d": 1, "the rest": 8}}, "structure": {"cell": {"a": 5.699, "c": 13.914}, "sites": [["Ba", "2a", 0, 0, 0], ["Ba", "2b", "1/3", "2/3", 0.1519], ["Ba", "2b", "1/3", "2/3", 0.8338], ["Fe", "2a", 0, 0, 0.247], ["Fe", "2b", "1/3", "2/3", 0.5906], ["Ti", "2b", "1/3", "2/3", 0.3972], ["O", "6c", 0.1672, 0.8328, 0.3314], ["O", "6c", 0.1723, 0.8277, 0.6662], ["O", "6c", 0.48, 0.52, 0.5038]], "relaxed_in": "r²SCAN+U (U = 2.5 eV on Fe and 1.4 eV on Ti)", "starting_structure": "a calculated one from the Materials Project"}, "ground_state": {"method": "r²SCAN+U", "program": "our DFT code", "energy_above_hull_meV_per_atom": 10, "magnetic_order": "antiferromagnetic"}, "notes_on_the_results": {"notes": ["The highest energy at which Ba 5p holds most of the states is −9.90 eV, and the next band begins 3.05 eV above that."]}, "run_times": {"this_property": ["Our DFT code, r²SCAN+U single point with density of states, 2 runs (30 atoms, 108 k-points, 484-point k-mesh for the density of states, spin-polarised): 2.3 to 3.4 min each on 16 vCPUs (AMD EPYC).", "Of these, the runs added for the analysis of the shells (methods run: r²SCAN+U) used 36 vCPU-minutes.", "Of these, the runs added for the analysis of the band edges (methods run: r²SCAN+U) used 54 vCPU-minutes.", "A calculation may also rest on runs that weren't added for it."]}}